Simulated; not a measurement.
{"formula": "Ba2SrNbO6", "space_group": "P2_1/c", "property": "orbital make-up of the electronic states", "method": {"name": "r²SCAN, with Löwdin's projections of the states", "program": "our DFT code", "known_error": "In our tests on 61 crystals, our DFT code and VASP agreed within 0.05 eV on a centre and 1 point on a share nine times in ten, but another choice of orbitals often changes a share by 10 to 60% of itself, and typically moves a centre by 0.1 eV, or by 0.3 for an early metal's d and 0.7 for a metal's p."}, "notes": ["Our DFT code projects the states on free atoms' orbitals, made orthogonal by Löwdin's method, and our own script averages over energy, so counts and shares are approximate.", "A shell's centre is the mean energy of the middle 80% of its filled states, over all its element's atoms, and its marks are the means around their 10% and 90% points. Its count includes its share of the bonds, so a formally empty shell has one too.", "What a shell has below the lowest energy that is counted, as in the 2s bands of N, O and F, is left out, so its count can be short.", "Energies are from the Fermi level, and states are counted down to −12 eV, or −17 for Ba 5p. A shell may have gaps between its marks, so its centre is a mean and needn't be a level. Weight in a distant band can pull a mark far out, and the centre too.", "Densities of states are of both spins, and are converged to about 5%, except beside narrow peaks and in dips. Those at the Fermi level are averaged over about 0.1 eV, so beside a steep edge they take in its tail.", "The rest of the states lies in shells that aren't named, such as most elements' outer s, or in no orbital, as between the atoms. Most metals' empty p shells aren't projected on, so their neighbours' counts and shares take in part of that weight.", "The empty d shells of Ba and Sr are projected on for the shares, and not for the counts.", "The d shells of Ba and Sr are wide enough to take in part of the neighbours' states, so their weight at the Fermi level can be too high.", "These states are calculated without spin–orbit coupling, which would split Ba 5p.", "The remaining notes are on the crystal's structure and ground state.", "r²SCAN can give a metal moments that are too large, or that the real one lacks, and can choose the wrong order."], "caution": "The crystal's structure or ground state is in some doubt; see the notes after the results.", "values": {"filled_shells": {"Ba 5p": {"electrons_per_atom": 5.9, "centre_eV": -10.55, "lower_mark_eV": -10.7, "upper_mark_eV": -10.0}, "Nb 4d": {"electrons_per_atom": 2.5, "centre_eV": -2.98, "lower_mark_eV": -3.4, "upper_mark_eV": -2.5}, "O 2p": {"electrons_per_atom": 5.1, "centre_eV": -1.49, "lower_mark_eV": -3.1, "upper_mark_eV": -0.3}}, "states_at_the_fermi_level_per_eV_per_atom": 0.39, "mean_states_per_eV_per_atom_in_ranges_from_the_fermi_level": {"−1.5 to 0 eV": 1.21, "−0.3 to 0 eV": 0.78, "0 to 0.3 eV": 0.33, "0 to 1.5 eV": 0.067}, "shares_at_the_fermi_level_percent": {"O 2p": 94, "Ba 5d": 2, "Sr 4d": 1, "the rest": 3}, "states_at_the_fermi_level_per_eV_per_atom_of_its_element": {"Ba 5d": 0.049, "Sr 4d": 0.031, "Nb 4d": 0.012, "O 2p": 0.61}}, "structure": {"cell": {"a": 6.128, "b": 6.188, "c": 10.579, "beta": 125.05}, "sites": [["Ba", "4e", 0.2586, 0.0324, 0.7489], ["Sr", "2a", 0, 0, 0], ["Nb", "2d", 0.5, 0, 0.5], ["O", "4e", 0.1991, 0.0246, 0.2776], ["O", "4e", 0.2842, 0.6938, 0.0383], ["O", "4e", 0.3561, 0.2453, 0.0464]], "relaxed_in": "r²SCAN", "starting_structure": "a calculated one from the Alexandria database"}, "ground_state": {"method": "r²SCAN", "program": "our DFT code", "energy_above_hull_meV_per_atom": 90, "magnetic_order": "ferromagnetic", "kind_of_order_is_decided_in_this_method": false}, "notes_on_the_results": {"notes": ["Within 1.5 eV of the Fermi level the density of states, per eV and atom and averaged over about 0.1 eV, is highest (1.73) at −0.40 eV. It stays above half of that from −1.58 to −0.18 eV, which reaches beyond those 1.5 eV. Within 1.5 eV of the Fermi level it is lowest (0.000) at the upper end of that range.", "The remaining notes are on the crystal's structure and ground state.", "The magnetic order is undecided, since the lowest states are too close to rank with confidence.", "The crystal's carriers and moments are those of holes in its anions' p bands. A functional without exact exchange spreads such holes too far, and so can a hybrid on the same symmetric structure. A real crystal would probably trap them, on single anions or in bonds between two, and not be a magnetic metal."]}, "run_times": {"this_property": ["Our DFT code, r²SCAN single point with density of states, 2 runs (20 atoms, 144 k-points, 968-point k-mesh for the density of states, spin-polarised): 2.6 to 3.0 min each on 16 vCPUs (AMD EPYC).", "Of these, the runs added for the analysis of the shells (methods run: r²SCAN) used 42 vCPU-minutes.", "Of these, the runs added for the analysis of the Fermi level (methods run: r²SCAN) used 47 vCPU-minutes.", "A calculation may also rest on runs that weren't added for it."]}}